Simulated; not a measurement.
{"formula": "RbCaBiBr6", "space_group": "P312", "property": "effective masses", "method": {"name": "r²SCAN+rVV10 without spin–orbit coupling or phonons, as the bare bands' conductivity masses, averaged over each edge's carriers at 300 K", "program": "The DFT code and BoltzTraP2 26.3.1"}, "notes": ["A carrier's mass is the harmonic mean over directions.", "The distance to the next band is the least at one k-point, among the states within 0.1 eV of the edge.", "Spin–orbit coupling on its heavy atoms can change the masses markedly.", "Coordinates of k are in the reciprocal axes of the conventional cell.", "The remaining notes are on the crystal's structure and ground state.", "Without spin–orbit coupling, the gap in r²SCAN+rVV10 of a compound of Pb, Bi or Po can be far wider than the real one, as it is in PbTe and Bi₂Te₃.", "With spin–orbit coupling a gap in r²SCAN+rVV10 is usually too narrow, so it needn't be nearer the real one than the gap without."], "caution": "Some of these results are doubtful; see the notes after them.", "structure": {"cell": {"a": 7.457, "c": 7.11}, "sites": [["Rb", "1a", 0, 0, 0], ["Ca", "1d", "1/3", "2/3", 0.5], ["Bi", "1f", "2/3", "1/3", 0.5], ["Br", "6l", 0.3758, 0.0017, 0.7344]], "relaxed_in": "r²SCAN+rVV10", "starting_structure": "a calculated one from the Alexandria database"}, "values": {"electron_mass_mₑ": 1.1, "electron_masses_by_direction_mₑ": {"in the ab plane": 1.2, "along c": 0.84}, "electron_density_of_states_mass_mₑ": 1.6, "effective_density_of_conduction_states_at_300_K_per_cm3": 5e+19, "conduction_bottom_at": "near k = (0.33, 0.33, 0.25)", "distance_to_the_next_conduction_band_eV": 0.29, "hole_mass_mₑ": 8.8, "hole_masses_by_direction_mₑ": {"in the ab plane": 10, "along c": 7.0}, "hole_density_of_states_mass_mₑ": 8.6, "effective_density_of_valence_states_at_300_K_per_cm3": 6.3e+20, "valence_top_at": "near k = (0.33, 0.33, 0.25)", "distance_to_the_next_valence_band_eV": 0.28}, "ground_state": {"method": "r²SCAN+rVV10", "program": "dft", "energy_above_hull_meV_per_atom": 17, "magnetic_order": "none"}, "notes_on_the_results": {"on_the_method": {"known_error": "We have no test on bands as narrow as its holes', whose masses depend strongly on the functional, and whose real carriers often hop as small polarons."}}, "run_times": {"this_property": ["r²SCAN+rVV10 single point with band energies, 2 runs (9 atoms, 36 k-points): 9 s (bands at 2 k-points) and 16 s (bands at 33 k-points) on 4 vCPUs.", "r²SCAN+rVV10 single point with band energies, 4 runs (9 atoms, 36 k-points): from 8 s (bands at 105 k-points) to 31 s (bands at 320 k-points) on 16 vCPUs (AMD EPYC), summing to 75 s.", "BoltzTraP2, band interpolation and Boltzmann transport (9 atoms, 6 bands, 290 irreducible k-points): 4 s on 4 vCPUs (Intel Xeon).", "Together these used 22 vCPU-minutes."]}}